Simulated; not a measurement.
{"formula": "MgMn5Cr(PO4)6", "space_group": "P1", "property": "magnetic ground state among collinear orders", "method": {"name": "r²SCAN+U (U = 1.7 eV on Mn and 1 eV on Cr)", "program": "dft", "known_error": "On oxides and halides with a U in our tests, it told rightly whether a magnet has a net moment or is an antiferromagnet in 158 of 184, missed measured ordered moments by 0.3 μB on average, and gave an order to 10 of 11 that really have none. Its competing phases and elements may have used any of our builds. Put on one zero, their energies agreed within 0.13 meV per atom in nine of ten, but about one magnetic run in fifty ended in another state."}, "notes": ["The moments are spins alone, and a site's is that within a sphere whose radius is about 0.4 of its atom's shortest bond.", "A label such as Mn1 counts that element's sites, in the structure's order.", "In our tests on oxides, the gap in r²SCAN with a U missed measured ones by 0.5 eV on average, and was about as often too wide as too narrow."], "caution": "Some of these results are doubtful; see the notes after them.", "structure": {"cell": {"a": 8.319, "b": 8.613, "c": 8.599, "alpha": 60.48, "beta": 60.38, "gamma": 87.64}, "sites": [["Mg", "1a", -0.0012, 0.0026, -0.0065], ["Mn", "1a", 0.1919, 0.7808, 0.21], ["Mn", "1a", 0.2598, 0.1632, 0.4617], ["Mn", "1a", 0.3196, 0.4906, 0.7919], ["Mn", "1a", 0.7417, 0.6057, 0.5185], ["Mn", "1a", 0.8035, 0.9692, 0.7966], ["Cr", "1a", 0.6782, 0.281, 0.2157], ["P", "1a", 0.0082, 0.0964, 0.2954], ["P", "1a", 0.4763, 0.1731, 0.71], ["P", "1a", 0.5044, 0.5909, -0.0078], ["P", "1a", 0.526, 0.8964, 0.2776], ["P", "1a", 1.009, 0.393, 0.7107], ["P", "1a", 0.9893, 0.666, 0.0135], ["O", "1a", -0.0057, 0.8621, 0.8434], ["O", "1a", 0.0436, 0.2151, 0.704], ["O", "1a", 0.0115, 0.0674, 0.487], ["O", "1a", 0.1832, 0.2474, 0.0947], ["O", "1a", 0.1764, 0.635, 0.8881], ["O", "1a", 0.1932, 0.4827, 0.6669], ["O", "1a", 0.2779, 0.0418, 0.9013], ["O", "1a", 0.3271, 0.6507, 0.0941], ["O", "1a", 0.3609, 0.8425, 0.2679], ["O", "1a", 0.4828, 0.4021, 0.1751], ["O", "1a", 0.4843, 0.2022, 0.5147], ["O", "1a", 0.4953, 0.061, 0.3065], ["O", "1a", 0.5052, 0.3643, 0.6818], ["O", "1a", 0.5114, 0.5621, 0.8249], ["O", "1a", 0.5429, 0.7384, 0.4534], ["O", "1a", 0.6374, 0.0966, 0.732], ["O", "1a", 0.6914, 0.7284, 0.8741], ["O", "1a", 0.7213, 0.9594, 0.0658], ["O", "1a", 0.8196, 0.1268, 0.3174], ["O", "1a", 0.8364, 0.3332, 0.9288], ["O", "1a", 0.8128, 0.5104, 0.1472], ["O", "1a", 0.9773, 0.5279, 0.534], ["O", "1a", 0.986, 0.7167, 0.1688], ["O", "1a", 1.004, 0.909, 0.3028]], "relaxed_in": "r²SCAN+U (U = 1.7 eV on Mn and 1 eV on Cr)", "starting_structure": "a calculated one from the Materials Project"}, "values": {"magnetic_order": "ferrimagnetic", "kind_of_order_is_decided_in_this_method": true, "net_moment_μB_per_formula_unit": 1.0, "magnetisation_T": 0.026, "site_moments_μB": {"Mn1": -3.28, "Mn2": 4.24, "Mn3": 3.28, "Mn4": -4.21, "Mn5": 3.3, "Cr": -2.38, "O2": 0.03, "O4": 0.04, "O17": 0.04, "O22": -0.05}, "list_of_orders": [{"order": "the ground state's order (spins opposed in all of the Cr–Mn2 pairs at 2.94 Å, all of the Mn3–Mn4 pairs at 2.96 Å, none of the Mn1–Mn4 pairs at 3.17 Å, all of the Mn1–Mn5 pairs at 4.27 Å and all of the Cr–Mn3 pairs at 4.48 Å)", "energy_meV_per_magnetic_atom": -4.5}, {"order": "spins opposed in all of the Cr–Mn2 pairs at 2.94 Å, all of the Mn3–Mn4 pairs at 2.96 Å, none of the Mn1–Mn4 pairs at 3.17 Å, none of the Mn1–Mn5 pairs at 4.27 Å and all of the Cr–Mn3 pairs at 4.48 Å", "energy_meV_per_magnetic_atom": -2.9}, {"order": "spins opposed in all of the Cr–Mn2 pairs at 2.94 Å, none of the Mn3–Mn4 pairs at 2.96 Å, all of the Mn1–Mn4 pairs at 3.17 Å, all of the Mn1–Mn5 pairs at 4.27 Å and all of the Cr–Mn3 pairs at 4.48 Å", "energy_meV_per_magnetic_atom": -2.8}, {"order": "Cr opposed to Mn (spins opposed in all of the Cr–Mn2 pairs at 2.94 Å, none of the Mn3–Mn4 pairs at 2.96 Å, none of the Mn1–Mn4 pairs at 3.17 Å, none of the Mn1–Mn5 pairs at 4.27 Å and all of the Cr–Mn3 pairs at 4.48 Å)", "energy_meV_per_magnetic_atom": -2.6}, {"order": "parallel spins", "energy_meV_per_magnetic_atom": 0}]}, "ground_state": {"method": "r²SCAN+U", "program": "dft", "energy_above_hull_meV_per_atom": 47}, "notes_on_the_results": {"notes": ["By their coarse meshes of k-points, the list's energies can be several meV off.", "Spins are opposed in all of the Cr–Mn2 pairs at 2.92 Å and in all of the Mn3–Mn4 pairs at 2.94 Å.", "This is the lowest state found from 47 collinear starts. The list's distances and energies, per Mn or Cr atom, are from rougher runs with fewer k-points, on the structure relaxed from parallel spins. With the two compared states relaxed and with the full k-points, this state lies 4.9 meV per Mn or Cr atom below parallel spins. The list leaves out further states, from −2.7 up.", "The electrons with a U may settle in several states, and this is the lowest that a search found in this cell."]}}